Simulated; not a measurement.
{"formula": "BiIn2SbO8", "space_group": "Cmmm", "property": "electric field gradients and quadrupole couplings", "method": {"name": "r²SCAN", "program": "dft", "known_error": "In our tests on 74 crystals, 83 quadrupole couplings of various elements lay typically 10% from the measured ones, and within 25% four times in five, though small ones can be far off."}, "notes": ["The gradients are for atoms at rest. Vzz is the tensor's principal value of largest size. A coupling is the size of eQVzz/h, for the isotope's tabulated quadrupole moment Q (Stone, IAEA, INDC(NDS)-0833, 2021, and for Bi arXiv:2503.19488). A site's number counts its element's sites in the structure's order. The gradients are calculated with harder PAW data than usual, which can change the gradients at elements other than Bi by about a tenth.", "Spin–orbit coupling is left out, which can move the gradients at and beside Bi, In and Sb. In our tests it moved some heavy elements' by next to nothing, and Bi's in Bi₂Se₃ by over half.", "The remaining notes are on the crystal's structure and ground state.", "The gap of an oxide of Zn, Cd, In or tetravalent Sn in r²SCAN is often half the real one."], "caution": "Some of these results are doubtful; see the notes after them.", "structure": {"cell": {"a": 6.72, "b": 6.997, "c": 6.54}, "sites": [["Bi", "2a", 0, 0, 0], ["In", "4l", 0, 0.5, 0.2563], ["Sb", "2d", 0, 0, 0.5], ["O", "4g", 0.3039, 0, 0], ["O", "4h", 0.2911, 0, 0.5], ["O", "8n", 0, 0.1865, 0.2625]], "relaxed_in": "r²SCAN", "starting_structure": "a calculated one from the Alexandria database"}, "values": {"sites": {"Bi": {"Vzz_1e21_V_per_m2": 34.6, "asymmetry": 0.78, "Vzz_axis": "along b", "isotope": "209Bi", "quadrupole_coupling_size_MHz": 353, "highest_NQR_line_MHz": 55.8}, "In": {"Vzz_1e21_V_per_m2": -5.66, "asymmetry": 1.0, "isotope": "115In", "quadrupole_coupling_size_MHz": 106, "highest_NQR_line_MHz": 16.1}, "Sb": {"Vzz_1e21_V_per_m2": 11.4, "asymmetry": 0.93, "isotope": "121Sb", "quadrupole_coupling_size_MHz": 149, "highest_NQR_line_MHz": 39.9}, "O1": {"Vzz_1e21_V_per_m2": 12.2, "asymmetry": 0.74, "isotope": "17O", "quadrupole_coupling_size_MHz": 7.57, "highest_NQR_line_MHz": 2.09}, "O2": {"Vzz_1e21_V_per_m2": 10.3, "asymmetry": 0.93, "isotope": "17O", "quadrupole_coupling_size_MHz": 6.38, "highest_NQR_line_MHz": 1.71}, "O3": {"Vzz_1e21_V_per_m2": -12.3, "asymmetry": 0.51, "isotope": "17O", "quadrupole_coupling_size_MHz": 7.63, "highest_NQR_line_MHz": 2.19}}}, "ground_state": {"method": "r²SCAN", "program": "dft", "energy_above_hull_meV_per_atom": 31, "magnetic_order": "none"}, "notes_on_the_results": {"notes": ["By Löwdin's projections, Bi's p orbital along the axis of Vzz holds 0.52 electrons, and the two across it 0.55 each on average. These counts move charge from anions to cations, so they compare only between sites with like neighbours, and to about 0.03 electron. In our tests an imbalance of under 0.2 electron followed the gradient poorly.", "Where the asymmetry is near 1, Vzz's sign and axis say little."]}, "run_times": {"this_property": ["r²SCAN single point with electric field gradients (12 atoms, 256 k-points, 800 eV cutoff): 26 s on 4 vCPUs (AMD EPYC).", "r²SCAN single point (12 atoms, 256 k-points): 14 s on 4 vCPUs (AMD EPYC).", "Together these used 2.7 vCPU-minutes."]}}